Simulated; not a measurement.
{"formula": "Ho4N2S3", "space_group": "C2/m", "property": "electric field gradients and quadrupole couplings", "method": {"name": "r²SCAN", "program": "our DFT code", "known_error": "In our tests on 74 crystals, 83 quadrupole couplings of various elements lay typically 10% from the measured ones, and within 25% four times in five, though small ones can be far off."}, "notes": ["The gradients are for atoms at rest. Vzz is the tensor's principal value of largest size. A coupling is the size of eQVzz/h, for the isotope's tabulated quadrupole moment Q (Stone, IAEA, INDC(NDS)-0833, 2021). A site's number counts its element's sites in the structure's order.", "Any hyperfine field from the 4f moments of Ho is left out.", "The remaining notes are on the crystal's structure and ground state.", "Ho is calculated as trivalent, with its 4f electrons held in the core, so their moment and levels are left out. Its PAW file is pslibrary's, regenerated with an added f projector that was set by agreement with VASP.", "The gap in r²SCAN is typically 20 to 30% too narrow, by our tests."], "caution": "Some of these results are doubtful; see the notes after them.", "values": {"sites": {"Ho1": {"Vzz_1e21_V_per_m2": null}, "Ho2": {"Vzz_1e21_V_per_m2": null}, "N": {"Vzz_1e21_V_per_m2": -2.01, "asymmetry": 0.04, "Vzz_axis": "at 19° to its shortest bond (to Ho)", "isotope": "14N", "quadrupole_coupling_size_MHz": 0.996, "highest_NQR_line_MHz": 0.756}, "S1": {"Vzz_1e21_V_per_m2": -2.39, "asymmetry": 0.94, "isotope": "33S", "quadrupole_coupling_size_MHz": 4.02, "highest_NQR_line_MHz": 2.28}, "S2": {"Vzz_1e21_V_per_m2": 0.62, "asymmetry": 0.97, "isotope": "33S", "quadrupole_coupling_size_MHz": 1.03, "highest_NQR_line_MHz": 0.592}}}, "structure": {"cell": {"a": 12.815, "b": 3.794, "c": 9.781, "beta": 128.26}, "sites": [["Ho", "4i", 0.2399, 0, 0.3519], ["Ho", "4i", 0.4369, 0, 0.146], ["N", "4i", 0.3565, 0, 0.6384], ["S", "2a", 0, 0, 0], ["S", "4i", 0.173, 0, 0.7827]], "relaxed_in": "r²SCAN", "starting_structure": "a calculated one, made by putting other elements into a structure from the Materials Project or the Crystallography Open Database and relaxing it with the learned potential PET-OMat"}, "ground_state": {"method": "r²SCAN", "program": "our DFT code", "energy_above_hull_meV_per_atom": 0, "magnetic_order_without_4f_moments": "none"}, "notes_on_the_results": {"notes": ["In 10²¹ V/m², Vzz comes out as +19.5 (asymmetry 0.17) at Ho1 and −18.8 (asymmetry 0.14) at Ho2. That isn't given as a value, since the 4f electrons are frozen as a round shell, which leaves out their own gradient.", "By Löwdin's projections, N's p orbital along the axis of Vzz holds 1.42 electrons, and the two across it 1.40 each on average. These counts move charge from anions to cations, so they compare only between sites with like neighbours, and to about 0.03 electron. In our tests an imbalance of under 0.2 electron followed the gradient poorly.", "Where the asymmetry is near 1, Vzz's sign and axis say little.", "The remaining notes are on the crystal's structure and ground state.", "Learned potentials relaxed some other structures of this formula and put them higher, and DFT didn't calculate them, so one may still be lower."]}, "run_times": {"this_property": ["Our DFT code, r²SCAN single point with electric field gradients (9 atoms, 200 k-points): 11 s on 4 vCPUs (Intel Xeon).", "Our DFT code, r²SCAN single point (9 atoms, 200 k-points): 18 s on 4 vCPUs (Intel Xeon).", "Together these used 1.9 vCPU-minutes."]}}